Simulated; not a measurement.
{"formula": "CsBe2InF8", "space_group": "C2/m", "property": "band gap", "method": {"name": "HSE06, without phonons or spin–orbit coupling, but for the values that name the coupling", "program": "dft"}, "notes": ["Coordinates of k are in the reciprocal axes of the conventional cell."], "structure": {"cell": {"a": 8.366, "b": 5.4, "c": 8.661, "beta": 96.04}, "sites": [["Cs", "2a", 0, 0, 0], ["Be", "4i", 0.3784, 0, 0.6964], ["In", "2c", 0, 0, 0.5], ["F", "4i", 0.2466, 0, 0.553], ["F", "4i", 0.3195, 0, 0.8518], ["F", "8j", 0.0144, 0.2646, 0.3274]], "relaxed_in": "r²SCAN", "starting_structure": "a calculated one from the Alexandria database"}, "values": {"band_gap_eV": 7.53, "gap_type": "indirect", "valence_top_at": "zone-boundary point k = (1, 0, −0.5)", "conduction_bottom_at": "Γ", "least_direct_gap_eV": 7.59, "least_direct_gap_at": "Γ", "band_gap_with_spin_orbit_eV": 7.53}, "ground_state": {"method": "r²SCAN", "program": "dft", "energy_above_hull_meV_per_atom": 15, "band_gap_eV": 6.09, "magnetic_order": "none"}, "notes_on_the_results": {"notes": ["Spin–orbit coupling doesn't change the gap in r²SCAN on this structure, and so is taken not to change HSE06's."], "on_the_method": {"known_error": "In our tests on 19 halides to which it gave over 6 eV, HSE06 was 2 eV narrower than the measured gap on average."}}, "run_times": {"this_property": ["HSE06 single point with band energies (12 atoms, 30 k-points, bands at 6 k-points): 10 s on 16 vCPUs (AMD EPYC).", "r²SCAN+SOC single point with band energies (12 atoms, 50 k-points, with a search for the band edges over many further k-points): 17 s on 16 vCPUs (AMD EPYC).", "Together these used 7.2 vCPU-minutes.", "Of these, the runs added for a study of the band edges with spin–orbit coupling (methods run: r²SCAN+SOC) used 4.5 vCPU-minutes.", "A calculation may also rest on runs that weren't added for it."]}}